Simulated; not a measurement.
{"formula": "SrMoO4", "space_group": "Cmcm", "property": "Seebeck coefficient against doping and temperature", "of": {"carriers": "electrons"}, "method": {"name": "Boltzmann equation at a constant relaxation time, on r²SCAN's bands with spin–orbit coupling", "program": "The DFT code and BoltzTraP2 26.3.1", "known_error": "In our only tests with gaps over 1 eV in r²SCAN, on three oxides and TiCoSb, whose gaps reach 2.2 eV, it fell short of all 14 measured coefficients, typically by a third."}, "notes": ["BoltzTraP2 interpolated the bands from 92 k-points that symmetry leaves distinct, and misses further points near the edges by about 2 meV.", "Each mass is that of one parabolic band with as many electrons and the same conductivity or Seebeck coefficient.", "The values without an axis are for grains of all orientations side by side.", "While one sign of carrier conducts, the coefficient depends on how the relaxation time changes with energy, and not on its length. The second set of values has scattering in proportion to the density of states, which in doped crystals missed measurements by more, nearly always falling short, and sometimes had the wrong sign.", "The highest power factor is sought among the dopings of 10¹⁷ to 10²¹ per cm³ that give the coefficient the carriers' own sign, and leave the Fermi level within 0.5 eV of the gap.", "Doping only moves the Fermi level in the static crystal's bands, which is crude at 10²¹ per cm³. Phonon drag and polarons are left out, and whether the crystal can be so doped or so heated isn't calculated.", "The remaining notes are on the crystal's structure and ground state.", "In a wide-gap oxide of Ti, V, Nb, Ta, Mo or W, the gap in r²SCAN is typically 0 to 15% below the measured edge of absorption, by our tests."], "values": {"net_doping_per_cm3": [1e+18, 1e+19, 1e+20, 1e+21], "seebeck_coefficient_microvolt_per_K": {"300 K": [-555, -358, -172, -51], "600 K": [-647, -449, -255, -93], "900 K": [-705, -507, -311, -135]}, "seebeck_coefficient_with_scattering_by_density_of_states_microvolt_per_K": {"300 K": [-501, -305, -127, -22], "600 K": [-590, -392, -200, -42], "900 K": [-644, -446, -251, -73]}, "seebeck_coefficient_by_axis_microvolt_per_K": {"a": {"300 K": [-555, -358, -172, -51], "600 K": [-648, -450, -257, -98], "900 K": [-709, -511, -316, -142]}, "b": {"300 K": [-555, -358, -173, -54], "600 K": [-650, -452, -260, -102], "900 K": [-712, -514, -318, -144]}, "c": {"300 K": [-554, -357, -171, -47], "600 K": [-642, -444, -250, -80], "900 K": [-694, -496, -300, -120]}}, "conductivity_over_relaxation_time_1e18_per_ohm_m_s": {"300 K": [0.017, 0.17, 1.6, 14], "600 K": [0.015, 0.15, 1.5, 12], "900 K": [0.012, 0.12, 1.2, 9.4]}, "conductivity_over_relaxation_time_by_axis_1e18_per_ohm_m_s": {"a": {"300 K": [0.014, 0.14, 1.4, 12], "600 K": [0.013, 0.13, 1.3, 10], "900 K": [0.011, 0.1, 1.0, 8.3]}, "b": {"300 K": [0.017, 0.17, 1.7, 14], "600 K": [0.016, 0.16, 1.5, 13], "900 K": [0.013, 0.13, 1.3, 10]}, "c": {"300 K": [0.019, 0.19, 1.8, 15], "600 K": [0.016, 0.16, 1.6, 12], "900 K": [0.013, 0.13, 1.2, 9.4]}}, "fermi_level_above_the_conduction_band_bottom_eV": {"300 K": [-0.1, -0.04, 0.03, 0.2], "600 K": [-0.26, -0.14, -0.01, 0.18], "900 K": [-0.45, -0.27, -0.09, 0.13]}, "conductivity_mass_in_electron_masses": {"300 K": [1.7, 1.7, 1.7, 2.1], "600 K": [1.9, 1.9, 1.9, 2.3], "900 K": [2.3, 2.3, 2.4, 3.0]}, "seebeck_mass_in_electron_masses": {"300 K": [1.6, 1.6, 1.6, 1.7], "600 K": [1.6, 1.6, 1.6, 1.7], "900 K": [1.7, 1.7, 1.7, 1.8]}, "highest_power_factor_over_relaxation_time_1e10_W_per_m_K2_s": {"300 K": 5.0, "600 K": 12, "900 K": 18}, "doping_at_that_power_factor_per_cm3": {"300 K": 2e+20, "600 K": 4e+20, "900 K": 6e+20}, "seebeck_coefficient_at_that_power_factor_microvolt_per_K": {"300 K": -138, "600 K": -151, "900 K": -169}, "gap_of_these_bands_eV": 4.38}, "structure": {"cell": {"a": 7.632, "b": 6.79, "c": 7.669}, "sites": [["Sr", "4c", 0, 0.1236, 0.25], ["Mo", "4c", 0, 0.6313, 0.25], ["O", "8f", 0, 0.2106, 0.5669], ["O", "8g", 0.1847, 0.474, 0.25]], "relaxed_in": "r²SCAN", "starting_structure": "a calculated one from the Open Quantum Materials Database"}, "ground_state": {"method": "r²SCAN", "program": "dft", "energy_above_hull_meV_per_atom": 64, "magnetic_order": "none"}, "notes_on_the_results": {"notes": ["The bands have a gap of 4.38 eV, against a gap of 4.38 eV without spin–orbit coupling.", "Within 0.3 eV of their bottom, the conduction bands have minima at the zone-boundary point k = (1, 0, 0) (one valley). Here k is in the reciprocal axes of the conventional cell. Valleys with a barrier of under 15 meV between them count as one.", "The remaining notes are on the crystal's structure and ground state.", "The crystal lies 64 meV per atom above another structure of this formula, one from the Materials Project in space group I4_1/a."]}, "run_times": {"this_property": ["r²SCAN+SOC single point with band energies, 2 runs (12 atoms, 63 k-points): 11 s (bands at 42 k-points) and 18 s (bands at 74 k-points) on 16 vCPUs (AMD EPYC).", "BoltzTraP2, band interpolation and Boltzmann transport (12 atoms, 15 bands, 92 irreducible k-points): 6 s on 4 vCPUs (AMD EPYC).", "BoltzTraP2, band interpolation and search for valleys (12 atoms, 15 bands, 92 irreducible k-points): 3 s on 4 vCPUs (AMD EPYC).", "Together these used 8.3 vCPU-minutes."]}}